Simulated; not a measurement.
{"formula": "ZrNbB4", "space_group": "P6/mmm", "property": "relaxed structure and formation energy", "method": {"name": "r²SCAN", "program": "dft", "known_error": "On alloys and other crystals with few anions or none in our tests, it missed measured formation enthalpies by 0.05 eV per atom and volumes by 1.5% on average."}, "notes": ["A learned potential took the relaxation's first steps, and DFT finished it. No distortion of lower symmetry was looked for, except any that an order of spins or orbitals brings, so the crystal may be unstable against one.", "The hull is built from a list of measured and predicted phases of these elements, in the same method. Most of those were relaxed by a learned potential and then loosely by DFT, which in a few left the potential's cell as it was.", "In our tests the cohesive energies of 22 transition metals missed by 0.4 eV per atom on average, and a compound carries its elements' errors in proportion.", "The states at the Fermi level are averaged over about 0.1 eV.", "The formation energy is relative to ω-Zr (lower in r²SCAN than its usual form), bcc Nb and α-rhombohedral B.", "The relaxed crystal is itself among the listed phases, one from the Materials Project."], "structure": {"cell": {"a": 3.133, "c": 6.862}, "sites": [["Zr", "1a", 0, 0, 0], ["Nb", "1b", 0, 0, 0.5], ["B", "4h", "1/3", "2/3", 0.2584]], "relaxed_in": "r²SCAN", "before_relaxation": {"source": "a calculated one from the Materials Project", "space_group": "P6/mmm", "cell": {"a": 3.138, "c": 6.886}, "sites": [["Zr", "1a", 0, 0, 0], ["Nb", "1b", 0, 0, 0.5], ["B", "4h", "1/3", "2/3", 0.2574]]}}, "values": {"formation_energy_eV_per_atom": -0.914, "energy_above_hull_meV_per_atom": 0, "cohesive_energy_eV_per_atom": 7.06, "band_gap_eV": 0.0, "states_at_fermi_level_per_eV_per_atom": 0.23, "unenhanced_sommerfeld_coefficient_mJ_per_K2_per_mol_of_atoms": 0.53, "density_g_per_cm3": 6.47, "volume_Å3_per_atom": 9.72, "magnetic_order": "none", "dimensions_of_bonding": 3, "is_polar": false, "nearest_neighbours_Å": {"B–B": 1.81, "Nb–B": 2.45, "Zr–B": 2.53}, "neighbours": {"Zr": "12 B at 2.53 Å, 6 Zr at 3.13 Å and 2 Nb at 3.43 Å", "Nb": "12 B at 2.45 Å, 6 Nb at 3.13 Å and 2 Zr at 3.43 Å", "B": "3 B at 1.81 Å, 3 Nb at 2.45 Å and 3 Zr at 2.53 Å"}, "lowest_mixture_of_other_formulas": [{"formula": "ZrNb2B6", "space_group": "P6/mmm", "share_of_atoms": 0.75, "formation_energy_eV_per_atom": -0.861, "structure_is_from": "our own calculations"}, {"formula": "ZrB2", "space_group": "P6/mmm", "share_of_atoms": 0.25, "formation_energy_eV_per_atom": -1.063, "structure_is_from": "the Materials Project"}], "energy_above_that_mixture_meV_per_atom": -2}, "notes_on_the_results": {"notes": ["Another structure of this formula, one built by analogy with a form of HfNbB₄, in space group Immm, lies 6 meV per atom above the crystal.", "No lower state came from starting with parallel or opposed spins."]}, "run_times": {"relaxation_and_ground_state": ["The learned potential PET-MAD, first guess at the structure, which DFT may not use (6 atoms): 10 s on 4 vCPUs (Intel Xeon).", "r²SCAN single point, 11 runs: from 3 s (6 atoms, 605 k-points, light settings) to 32 s (12 atoms, 360 k-points, spin-polarised, light settings) on 4 vCPUs, summing to 1.9 min.", "r²SCAN single point (12 atoms, 432 k-points, spin-polarised, light settings): 10 s on 16 vCPUs (AMD EPYC).", "r²SCAN relaxation (6 atoms, 864 k-points, 5 steps): 21 s on 4 vCPUs (Intel Xeon).", "r²SCAN single point with band energies (6 atoms, 1,014 k-points, bands at 300 k-points): 8 s on 4 vCPUs (Intel Xeon).", "Together these used 13 vCPU-minutes."]}}